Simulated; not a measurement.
{"material": "amorphous Ga₂O₃ on SiGe", "family": "amorphous insulators on silicon, germanium and other cubic channels", "design": {"channel": "SiGe", "host": "Ga", "guest": null, "share": 0.3, "nitrogen": 0}, "what": "one periodic stack of amorphous Ga₂O₃ and SiGe(001), with two interfaces", "formula": "Ga58Ge44O103Si44", "method": "A stack is periodic, with two abrupt interfaces on SiGe(001), and has no native oxide, interlayer, hydrogen or fixed charge. The insulator has just enough extra anions to take the electrons of the faces' cut bonds. The channel is an unstrained, ordered cell of eight atoms, and not a random alloy. The insulator was melted and quenched between the faces by the learned potential PET-MAD, with every mass set to 25 u, under restraints that keep the channel whole, its back bonds free of anions, the anions apart and the film unpolarised. Then r²SCAN relaxed it for up to about eight steps at one k-point, with the channel's inner planes held, and lined up the two sides by the potentials at their atoms. The insulator's edges are medians over 6 cells of the glass alone, which PET-MAD quenched and r²SCAN relaxed. They are from PBE0 with 1/ε∞ of exact exchange, in one snapshot of PET-MAD's zero-point and 300 K vibrations. The channel's edges are HSE06's at r²SCAN's lattice, with the valence edge raised as spin–orbit coupling raises r²SCAN's. The code is our DFT code, but for the channel's lattice and spin–orbit shift and the glass's ε∞, which are VASP's.", "check_against_measurements": {"summary": "This method failed its check, against internal photoemission from one group on 12 channels and photoemission from seven groups on silicon. Between channels, a change in the insulator's conduction edge over the channel's valence edge was 0.68 eV off (root mean square), where 0.5 was allowed and predicting no change gives 0.70. A change of insulator was 0.69 eV off for electrons, against 0.64, and 0.87 for holes, against 0.92. Without silica, both were about twice as far off as predicting no change. Against internal photoemission, the conduction edges of insulators other than silica lay 0.5 eV too low on silicon, on average, and 0.5 eV too high on germanium. Barriers for holes were 0.7 eV too high on average, and Al₂O₃'s and HfO₂'s on silicon 0.9 to 2.3 eV too high. Nine of the alloy channels weren't compared, SiGe among them. The channel's gap, which the barrier for electrons subtracts, is unchecked, as are the density, the permittivity and the bonds.", "properties": {}}, "caveats": ["The potential feels no long-range field, and it sets where the ions near the interface end up, and so the interface's dipole. Melting eight pairs again in r²SCAN moved their mean barriers by up to 0.7 eV, and the standard errors leave that out.", "A stack has a gap if r²SCAN gives it over 0.3 eV at its one k-point. The others are averaged in, and the mean is unsound if they are the majority.", "By our own rule, a cell is partly crystallised if its cations' strongest Bragg peak is over half a perfect crystal's. Glassy ones have 0.15 to 0.4 of it, and some lie between.", "The hybrid's gaps of these glasses can miss those of real films by about 2 eV either way. Silica's is 9.9 eV against a measured 8.9 (Afanas'ev and Stesmans, 2000)."], "this_stack": {"electron_barrier_ev": -0.068, "hole_barrier_ev": 3.873, "r2scan_gap_at_one_k_point_ev": 0.415}, "mean_of_all_stacks": {"electron_barrier_ev": null, "hole_barrier_ev": null, "percent_with_a_gap": 20.0}, "partly_crystallised": false, "strongest_bragg_peak_of_the_cations": 0.236, "mean_atom_of_the_channel_faces": {"bonds_to_insulator_anions": 1.938, "bonds_to_insulator_cations": 0.0, "bonds_along_the_face": 0.0, "share_with_under_four_bonds": 0.062}, "largest_force_left_ev_angstrom": 0.127, "quench_ps": 14.7, "structure_from_learned_potential": {"lattice_angstrom": [[11.106, 0.0, 0.0], [0.0, 11.106, 0.0], [0.0, 0.0, 33.2]], "sites_fractional": [["Si", 0.0311, 0.0279, 0.4259], ["Ge", 0.2535, 0.2306, 0.4211], ["Si", 0.0236, 0.5334, 0.4217], ["Ge", 0.2422, 0.7428, 0.4236], ["Si", 0.5316, 0.0279, 0.4116], ["Ge", 0.7352, 0.2514, 0.4139], ["Si", 0.5326, 0.5118, 0.4167], ["Ge", 0.7337, 0.7328, 0.4168], ["Si", 0.1241, 0.3775, 0.3825], ["Ge", 0.3842, 0.1274, 0.3732], ["Si", 0.1227, 0.8831, 0.3806], ["Ge", 0.3873, 0.6283, 0.38], ["Si", 0.6235, 0.3813, 0.3702], ["Ge", 0.8899, 0.1273, 0.3804], ["Si", 0.6267, 0.8774, 0.3742], ["Ge", 0.8841, 0.6251, 0.3761], ["Si", 0.0076, 0.2536, 0.3369], ["Ge", 0.2472, 0.0001, 0.3355], ["Si", 0.0068, 0.7563, 0.336], ["Ge", 0.2501, 0.5024, 0.3382], ["Si", 0.503, 0.2531, 0.3321], ["Ge", 0.7571, 0.0053, 0.3359], ["Si", 0.5029, 0.7506, 0.3349], ["Ge", 0.7532, 0.5054, 0.3329], ["Si", 0.1223, 0.125, 0.2927], ["Ge", 0.3778, 0.375, 0.2927], ["Si", 0.1223, 0.625, 0.2927], ["Ge", 0.3778, 0.875, 0.2927], ["Si", 0.6223, 0.125, 0.2927], ["Ge", 0.8778, 0.375, 0.2927], ["Si", 0.6223, 0.625, 0.2927], ["Ge", 0.8778, 0.875, 0.2927], ["Si", 0.0027, 0.0, 0.2509], ["Ge", 0.2472, 0.25, 0.2509], ["Si", 0.0027, 0.5, 0.2509], ["Ge", 0.2472, 0.75, 0.2509], ["Si", 0.5027, 0.0, 0.2509], ["Ge", 0.7472, 0.25, 0.2509], ["Si", 0.5027, 0.5, 0.2509], ["Ge", 0.7472, 0.75, 0.2509], ["Si", 0.1223, 0.375, 0.2091], ["Ge", 0.3778, 0.125, 0.2091], ["Si", 0.1223, 0.875, 0.2091], ["Ge", 0.3778, 0.625, 0.2091], ["Si", 0.6223, 0.375, 0.2091], ["Ge", 0.8778, 0.125, 0.2091], ["Si", 0.6223, 0.875, 0.2091], ["Ge", 0.8778, 0.625, 0.2091], ["Si", 0.0027, 0.25, 0.1673], ["Ge", 0.2472, 0.0, 0.1673], ["Si", 0.0027, 0.75, 0.1673], ["Ge", 0.2472, 0.5, 0.1673], ["Si", 0.5027, 0.25, 0.1673], ["Ge", 0.7472, 0.0, 0.1673], ["Si", 0.5027, 0.75, 0.1673], ["Ge", 0.7472, 0.5, 0.1673], ["Si", 0.1223, 0.125, 0.1254], ["Ge", 0.3778, 0.375, 0.1254], ["Si", 0.1223, 0.625, 0.1254], ["Ge", 0.3778, 0.875, 0.1254], ["Si", 0.6223, 0.125, 0.1254], ["Ge", 0.8778, 0.375, 0.1254], ["Si", 0.6223, 0.625, 0.1254], ["Ge", 0.8778, 0.875, 0.1254], ["Si", 0.0021, 0.0028, 0.0847], ["Ge", 0.2471, 0.2471, 0.0834], ["Si", 0.0063, 0.5015, 0.0821], ["Ge", 0.248, 0.7459, 0.0823], ["Si", 0.5081, 0.9984, 0.0811], ["Ge", 0.7417, 0.2522, 0.0831], ["Si", 0.5026, 0.5045, 0.0821], ["Ge", 0.7478, 0.7494, 0.0801], ["Si", 0.1243, 0.3702, 0.0408], ["Ge", 0.3828, 0.1303, 0.0417], ["Si", 0.1218, 0.8792, 0.0438], ["Ge", 0.379, 0.6248, 0.0379], ["Si", 0.6268, 0.3862, 0.0397], ["Ge", 0.8755, 0.125, 0.044], ["Si", 0.6231, 0.8732, 0.0347], ["Ge", 0.8942, 0.635, 0.0386], ["Si", 0.9747, 0.2675, 0.0032], ["Ge", 0.2593, 0.9883, 0.0013], ["Si", 0.0022, 0.7794, 0.9959], ["Ge", 0.2707, 0.4702, 0.9963], ["Si", 0.4887, 0.2736, 0.0012], ["Ge", 0.7852, 0.981, 0.9956], ["Si", 0.4697, 0.773, 0.994], ["Ge", 0.7797, 0.4957, 0.9967], ["O", 0.5434, 0.6077, 0.7147], ["O", 0.3274, 0.758, 0.5647], ["O", 0.5561, 0.6804, 0.8682], ["O", 0.8256, 0.2615, 0.5336], ["O", 0.7928, 0.3019, 0.9125], ["Ga", 0.4833, 0.8023, 0.904], ["O", 0.4162, 0.6694, 0.6502], ["O", 0.0798, 0.8615, 0.8761], ["Ga", 0.1007, 0.9002, 0.6032], ["O", 0.9188, 0.2129, 0.6118], ["O", 0.6297, 0.6144, 0.4306], ["O", 0.8839, 0.7848, 0.5089], ["O", 0.8539, 0.9243, 0.737], ["Ga", 0.9862, 0.2859, 0.658], ["Ga", 0.8322, 0.7634, 0.6263], ["Ga", 0.1498, 0.9912, 0.6992], ["O", 0.6274, 0.1312, 0.4249], ["Ga", 0.1972, 0.7437, 0.5267], ["O", 0.7649, 0.5129, 0.8579], ["Ga", 0.156, 0.6971, 0.7218], ["O", 0.5425, 0.4875, 0.8038], ["O", 0.467, 0.9668, 0.4497], ["Ga", 0.6786, 0.2614, 0.8751], ["O", 0.9554, 0.7004, 0.8268], ["Ga", 0.6319, 0.7889, 0.8299], ["O", 0.8625, 0.4614, 0.7717], ["Ga", 0.9735, 0.2123, 0.5557], ["O", 0.364, 0.8722, 0.9878], ["O", 0.852, 0.1774, 0.7618], ["O", 0.555, 0.1959, 0.9668], ["O", 0.0003, 0.4474, 0.8893], ["Ga", 0.9186, 0.7896, 0.7177], ["Ga", 0.449, 0.7388, 0.6996], ["O", 0.572, 0.165, 0.5058], ["O", 0.1383, 0.1235, 0.4336], ["O", 0.8261, 0.5291, 0.5325], ["O", 0.3667, 0.9736, 0.8121], ["O", 0.5064, 0.7618, 0.7864], ["Ga", 0.0284, 0.208, 0.7521], ["Ga", 0.4, 0.2951, 0.8705], ["O", 0.6629, 0.4977, 0.6464], ["Ga", 0.8888, 0.1639, 0.9218], ["O", 0.9016, 0.6104, 0.6135], ["O", 0.5462, 0.3773, 0.8806], ["O", 0.9277, 0.8806, 0.6075], ["O", 0.0817, 0.626, 0.5414], ["Ga", 0.4891, 0.1521, 0.6213], ["O", 0.2219, 0.5037, 0.9479], ["Ga", 0.9989, 0.4913, 0.7331], ["Ga", 0.4749, 0.3008, 0.7735], ["Ga", 0.2919, 0.0712, 0.7721], ["O", 0.768, 0.5424, 0.9463], ["O", 0.2165, 0.7886, 0.8091], ["Ga", 0.2876, 0.3855, 0.6293], ["Ga", 0.7691, 0.4032, 0.5067], ["O", 0.9944, 0.6616, 0.7431], ["O", 0.1367, 0.6224, 0.4178], ["O", 0.2053, 0.0654, 0.8561], ["O", 0.0032, 0.1889, 0.9641], ["Ga", 0.0534, 0.1176, 0.8403], ["O", 0.548, 0.9064, 0.8595], ["O", 0.8942, 0.8672, 0.9814], ["O", 0.9206, 0.4311, 0.6818], ["O", 0.2841, 0.0712, 0.6784], ["O", 0.2447, 0.9886, 0.5997], ["O", 0.1221, 0.5226, 0.7952], ["Ga", 0.1881, 0.1186, 0.9119], ["O", 0.7982, 0.0948, 0.8737], ["Ga", 0.4868, 0.0997, 0.9293], ["O", 0.475, 0.4256, 0.4498], ["O", 0.6772, 0.8302, 0.6184], ["O", 0.1126, 0.8753, 0.5442], ["Ga", 0.7924, 0.0951, 0.8147], ["Ga", 0.5086, 0.3822, 0.5703], ["O", 0.6508, 0.0266, 0.7991], ["Ga", 0.2686, 0.2099, 0.5249], ["O", 0.3263, 0.2356, 0.4695], ["O", 0.1511, 0.5445, 0.7021], ["O", 0.97, 0.1707, 0.6982], ["O", 0.9462, 0.0062, 0.8193], ["O", 0.5708, 0.1319, 0.881], ["O", 0.7568, 0.3428, 0.4557], ["O", 0.3178, 0.7065, 0.7342], ["O", 0.3402, 0.0555, 0.5282], ["O", 0.1754, 0.6299, 0.8779], ["O", 0.0744, 0.0248, 0.6462], ["O", 0.729, 0.0447, 0.5744], ["Ga", 0.4807, 0.0268, 0.4996], ["O", 0.976, 0.9828, 0.467], ["Ga", 0.8399, 0.5831, 0.8125], ["Ga", 0.1186, 0.6572, 0.8263], ["Ga", 0.931, 0.8571, 0.8494], ["O", 0.7816, 0.0252, 0.6611], ["O", 0.5538, 0.9469, 0.9324], ["Ga", 0.1915, 0.3796, 0.8088], ["O", 0.036, 0.167, 0.8924], ["O", 0.1429, 0.743, 0.6209], ["O", 0.8255, 0.707, 0.6793], ["O", 0.59, 0.2476, 0.5909], ["O", 0.52, 0.8882, 0.6946], ["O", 0.0852, 0.8377, 0.7037], ["Ga", 0.5064, 0.5157, 0.6622], ["Ga", 0.6836, 0.1873, 0.5485], ["O", 0.3436, 0.2255, 0.6128], ["O", 0.6148, 0.3246, 0.7461], ["O", 0.3878, 0.3643, 0.9832], ["O", 0.437, 0.4658, 0.6098], ["Ga", 0.0618, 0.6089, 0.5973], ["O", 0.3475, 0.185, 0.9108], ["Ga", 0.874, 0.0442, 0.61], ["O", 0.2542, 0.38, 0.8619], ["O", 0.4999, 0.7138, 0.9512], ["Ga", 0.3549, 0.8188, 0.7771], ["O", 0.8858, 0.3754, 0.9899], ["O", 0.9702, 0.5305, 0.4658], ["Ga", 0.8125, 0.5388, 0.6592], ["O", 0.0971, 0.351, 0.7345], ["O", 0.7802, 0.0427, 0.9453], ["Ga", 0.4288, 0.0402, 0.7052], ["O", 0.606, 0.3936, 0.5246], ["O", 0.0846, 0.2452, 0.8058], ["Ga", 0.1646, 0.7616, 0.9129], ["Ga", 0.6271, 0.9546, 0.6578], ["Ga", 0.9706, 0.9202, 0.5187], ["O", 0.4944, 0.9867, 0.6053], ["O", 0.0858, 0.7336, 0.9593], ["Ga", 0.4851, 0.3158, 0.4905], ["Ga", 0.5162, 0.0547, 0.8296], ["Ga", 0.2518, 0.4232, 0.7208], ["O", 0.1468, 0.2884, 0.6431], ["O", 0.1355, 0.0762, 0.7501], ["O", 0.7714, 0.8493, 0.8645], ["O", 0.3657, 0.4146, 0.6804], ["O", 0.2053, 0.5239, 0.6088], ["O", 0.4384, 0.2161, 0.8221], ["Ga", 0.7548, 0.3275, 0.7731], ["O", 0.1245, 0.2549, 0.5435], ["O", 0.314, 0.8322, 0.8954], ["Ga", 0.2116, 0.1283, 0.6314], ["O", 0.2528, 0.7604, 0.4758], ["O", 0.3204, 0.9366, 0.7375], ["O", 0.2012, 0.0131, 0.9524], ["Ga", 0.3662, 0.9308, 0.5681], ["O", 0.7425, 0.2628, 0.8238], ["Ga", 0.848, 0.4615, 0.9064], ["Ga", 0.5712, 0.6127, 0.7696], ["Ga", 0.9333, 0.629, 0.5107], ["Ga", 0.2421, 0.9046, 0.8506], ["Ga", 0.846, 0.0671, 0.7122], ["Ga", 0.6933, 0.9772, 0.8963], ["Ga", 0.5923, 0.523, 0.8563], ["Ga", 0.6239, 0.9186, 0.5743], ["O", 0.5198, 0.897, 0.5332], ["O", 0.7152, 0.6804, 0.7937], ["O", 0.5472, 0.1059, 0.6707], ["O", 0.9567, 0.0475, 0.556], ["O", 0.413, 0.1559, 0.7468], ["O", 0.32, 0.379, 0.7698], ["Ga", 0.297, 0.6689, 0.6123], ["O", 0.3846, 0.3287, 0.536], ["Ga", 0.155, 0.4755, 0.8996]]}, "structure_after_r2scan": {"lattice_angstrom": [[11.106, 0.0, 0.0], [0.0, 11.106, 0.0], [0.0, 0.0, 33.2]], "sites_fractional": [["Si", 0.03, 0.0234, 0.4248], ["Ge", 0.2502, 0.2242, 0.4202], ["Si", 0.0237, 0.521, 0.4228], ["Ge", 0.2362, 0.7361, 0.4245], ["Si", 0.5288, 0.0202, 0.4114], ["Ge", 0.7289, 0.2437, 0.4145], ["Si", 0.5288, 0.5064, 0.4179], ["Ge", 0.7268, 0.7162, 0.409], ["Si", 0.1253, 0.3724, 0.3829], ["Ge", 0.3835, 0.1236, 0.373], ["Si", 0.1234, 0.8775, 0.3816], ["Ge", 0.3837, 0.626, 0.3819], ["Si", 0.6205, 0.3752, 0.3718], ["Ge", 0.8883, 0.1267, 0.3815], ["Si", 0.624, 0.8726, 0.3728], ["Ge", 0.8934, 0.618, 0.3756], ["Si", 0.0056, 0.2518, 0.337], ["Ge", 0.2452, 0.9969, 0.3352], ["Si", 0.0068, 0.7563, 0.3353], ["Ge", 0.2488, 0.5008, 0.3383], ["Si", 0.5007, 0.2516, 0.3319], ["Ge", 0.7566, 0.0043, 0.3359], ["Si", 0.4979, 0.7456, 0.3344], ["Ge", 0.7486, 0.5026, 0.3339], ["Si", 0.1223, 0.125, 0.2927], ["Ge", 0.3778, 0.375, 0.2927], ["Si", 0.1223, 0.625, 0.2927], ["Ge", 0.3778, 0.875, 0.2927], ["Si", 0.6223, 0.125, 0.2927], ["Ge", 0.8778, 0.375, 0.2927], ["Si", 0.6223, 0.625, 0.2927], ["Ge", 0.8778, 0.875, 0.2927], ["Si", 0.0027, 0.0, 0.2509], ["Ge", 0.2472, 0.25, 0.2509], ["Si", 0.0027, 0.5, 0.2509], ["Ge", 0.2472, 0.75, 0.2509], ["Si", 0.5027, 0.0, 0.2509], ["Ge", 0.7472, 0.25, 0.2509], ["Si", 0.5027, 0.5, 0.2509], ["Ge", 0.7472, 0.75, 0.2509], ["Si", 0.1223, 0.375, 0.2091], ["Ge", 0.3778, 0.125, 0.2091], ["Si", 0.1223, 0.875, 0.2091], ["Ge", 0.3778, 0.625, 0.2091], ["Si", 0.6223, 0.375, 0.2091], ["Ge", 0.8778, 0.125, 0.2091], ["Si", 0.6223, 0.875, 0.2091], ["Ge", 0.8778, 0.625, 0.2091], ["Si", 0.0027, 0.25, 0.1673], ["Ge", 0.2472, 0.0, 0.1673], ["Si", 0.0027, 0.75, 0.1673], ["Ge", 0.2472, 0.5, 0.1673], ["Si", 0.5027, 0.25, 0.1673], ["Ge", 0.7472, 0.0, 0.1673], ["Si", 0.5027, 0.75, 0.1673], ["Ge", 0.7472, 0.5, 0.1673], ["Si", 0.1223, 0.125, 0.1254], ["Ge", 0.3778, 0.375, 0.1254], ["Si", 0.1223, 0.625, 0.1254], ["Ge", 0.3778, 0.875, 0.1254], ["Si", 0.6223, 0.125, 0.1254], ["Ge", 0.8778, 0.375, 0.1254], ["Si", 0.6223, 0.625, 0.1254], ["Ge", 0.8778, 0.875, 0.1254], ["Si", 0.002, 0.0017, 0.0856], ["Ge", 0.2464, 0.2475, 0.0843], ["Si", 0.0049, 0.5006, 0.0828], ["Ge", 0.2485, 0.7445, 0.0834], ["Si", 0.5053, 0.9986, 0.0816], ["Ge", 0.7414, 0.2517, 0.0836], ["Si", 0.5017, 0.5036, 0.0819], ["Ge", 0.747, 0.7489, 0.0811], ["Si", 0.1233, 0.3699, 0.0417], ["Ge", 0.3768, 0.1274, 0.042], ["Si", 0.1189, 0.874, 0.0456], ["Ge", 0.3754, 0.6241, 0.0376], ["Si", 0.6218, 0.3797, 0.0396], ["Ge", 0.8766, 0.1245, 0.0451], ["Si", 0.6202, 0.8712, 0.036], ["Ge", 0.8877, 0.6292, 0.0397], ["Si", 0.9749, 0.267, 0.0048], ["Ge", 0.2518, 0.9828, 0.0033], ["Si", 0.9962, 0.7732, 0.9996], ["Ge", 0.2667, 0.4673, 0.9972], ["Si", 0.4822, 0.2681, 0.0016], ["Ge", 0.7838, 0.9766, 0.9999], ["Si", 0.4668, 0.7742, 0.9955], ["Ge", 0.7728, 0.4888, 0.9984], ["O", 0.5228, 0.5956, 0.7154], ["O", 0.3149, 0.7465, 0.5649], ["O", 0.5404, 0.6657, 0.8694], ["O", 0.8178, 0.2522, 0.5337], ["O", 0.7754, 0.292, 0.9141], ["Ga", 0.4673, 0.7898, 0.9046], ["O", 0.3955, 0.6562, 0.6511], ["O", 0.0606, 0.8434, 0.8779], ["Ga", 0.0865, 0.8879, 0.6017], ["O", 0.9067, 0.198, 0.6109], ["O", 0.6329, 0.6057, 0.4318], ["O", 0.8805, 0.7727, 0.5063], ["O", 0.8363, 0.9121, 0.735], ["Ga", 0.9711, 0.2705, 0.6572], ["Ga", 0.8168, 0.7499, 0.6243], ["Ga", 0.1301, 0.977, 0.6981], ["O", 0.6262, 0.12, 0.4259], ["Ga", 0.1899, 0.7326, 0.5248], ["O", 0.7511, 0.5007, 0.8588], ["Ga", 0.1353, 0.6815, 0.7213], ["O", 0.5306, 0.4757, 0.8043], ["O", 0.4596, 0.9588, 0.4488], ["Ga", 0.6613, 0.2443, 0.8766], ["O", 0.9369, 0.6859, 0.8274], ["Ga", 0.6087, 0.7767, 0.831], ["O", 0.8405, 0.4485, 0.7713], ["Ga", 0.9641, 0.1979, 0.5545], ["O", 0.3677, 0.8795, 0.9881], ["O", 0.8318, 0.1621, 0.7621], ["O", 0.5441, 0.1888, 0.9663], ["O", 0.9883, 0.4266, 0.8926], ["Ga", 0.8999, 0.7759, 0.7165], ["Ga", 0.427, 0.726, 0.7005], ["O", 0.5575, 0.1564, 0.5061], ["O", 0.138, 0.1171, 0.4353], ["O", 0.8187, 0.5219, 0.533], ["O", 0.3415, 0.9598, 0.8125], ["O", 0.4849, 0.7476, 0.787], ["Ga", 0.0074, 0.1919, 0.7527], ["Ga", 0.3879, 0.2715, 0.8721], ["O", 0.6454, 0.4869, 0.6481], ["Ga", 0.8781, 0.1638, 0.9261], ["O", 0.8884, 0.5969, 0.6126], ["O", 0.5299, 0.365, 0.881], ["O", 0.9129, 0.869, 0.6073], ["O", 0.0737, 0.6139, 0.5395], ["Ga", 0.4779, 0.1419, 0.6224], ["O", 0.2155, 0.4984, 0.9483], ["Ga", 0.9764, 0.4754, 0.7323], ["Ga", 0.4522, 0.2821, 0.7729], ["Ga", 0.2714, 0.055, 0.7714], ["O", 0.7621, 0.5357, 0.9477], ["O", 0.1969, 0.7725, 0.8109], ["Ga", 0.2723, 0.3726, 0.6296], ["Ga", 0.7637, 0.3954, 0.507], ["O", 0.9729, 0.6464, 0.7425], ["O", 0.1308, 0.6157, 0.4298], ["O", 0.1852, 0.0485, 0.8598], ["O", 0.0042, 0.1933, 0.9641], ["Ga", 0.0358, 0.1012, 0.8417], ["O", 0.5183, 0.8896, 0.8593], ["O", 0.8885, 0.8612, 0.9848], ["O", 0.9026, 0.4162, 0.6807], ["O", 0.267, 0.0541, 0.6784], ["O", 0.2342, 0.9731, 0.6001], ["O", 0.1028, 0.5044, 0.7977], ["Ga", 0.1662, 0.1054, 0.9156], ["O", 0.762, 0.0879, 0.8752], ["Ga", 0.4712, 0.089, 0.9309], ["O", 0.4698, 0.4322, 0.4541], ["O", 0.6633, 0.8161, 0.6156], ["O", 0.1022, 0.8619, 0.5437], ["Ga", 0.7686, 0.0809, 0.816], ["Ga", 0.4977, 0.3702, 0.5718], ["O", 0.6278, 0.0104, 0.8008], ["Ga", 0.2597, 0.2055, 0.5236], ["O", 0.3222, 0.232, 0.4695], ["O", 0.1298, 0.5281, 0.703], ["O", 0.9497, 0.1574, 0.6978], ["O", 0.9219, 0.9923, 0.8225], ["O", 0.5301, 0.1334, 0.8799], ["O", 0.7297, 0.3333, 0.4579], ["O", 0.2959, 0.6913, 0.735], ["O", 0.3271, 0.0495, 0.5284], ["O", 0.1552, 0.6139, 0.8794], ["O", 0.0608, 0.0114, 0.6453], ["O", 0.716, 0.036, 0.5718], ["Ga", 0.4647, 0.0203, 0.4982], ["O", 0.9703, 0.9798, 0.4659], ["Ga", 0.8205, 0.57, 0.8127], ["Ga", 0.1003, 0.6404, 0.8278], ["Ga", 0.913, 0.84, 0.8513], ["O", 0.7603, 0.0127, 0.6589], ["O", 0.5493, 0.9408, 0.9319], ["Ga", 0.1754, 0.3625, 0.8109], ["O", 0.013, 0.1459, 0.8936], ["O", 0.1262, 0.7302, 0.6199], ["O", 0.8088, 0.6937, 0.6776], ["O", 0.5795, 0.2354, 0.5925], ["O", 0.5011, 0.873, 0.6933], ["O", 0.0664, 0.8231, 0.7036], ["Ga", 0.4881, 0.5046, 0.6632], ["Ga", 0.6705, 0.1838, 0.5473], ["O", 0.3312, 0.2129, 0.6141], ["O", 0.5935, 0.307, 0.747], ["O", 0.3832, 0.3615, 0.9841], ["O", 0.4232, 0.4519, 0.6113], ["Ga", 0.0479, 0.5967, 0.595], ["O", 0.3253, 0.1709, 0.9148], ["Ga", 0.8564, 0.0316, 0.6076], ["O", 0.2406, 0.3622, 0.8635], ["O", 0.4928, 0.7113, 0.9526], ["Ga", 0.3328, 0.8036, 0.7782], ["O", 0.8807, 0.3701, 0.9914], ["O", 0.9521, 0.5077, 0.4646], ["Ga", 0.7977, 0.526, 0.6575], ["O", 0.0744, 0.3356, 0.7351], ["O", 0.7803, 0.0357, 0.9483], ["Ga", 0.4114, 0.0242, 0.705], ["O", 0.6023, 0.377, 0.5281], ["O", 0.0687, 0.2266, 0.8066], ["Ga", 0.1479, 0.7444, 0.915], ["Ga", 0.6045, 0.9404, 0.6551], ["Ga", 0.9648, 0.9101, 0.5158], ["O", 0.4869, 0.9757, 0.6065], ["O", 0.076, 0.7223, 0.9626], ["Ga", 0.4787, 0.3105, 0.4906], ["Ga", 0.4927, 0.0394, 0.8313], ["Ga", 0.2301, 0.4069, 0.7213], ["O", 0.1331, 0.2738, 0.6442], ["O", 0.1155, 0.0609, 0.7493], ["O", 0.7545, 0.8356, 0.8685], ["O", 0.3459, 0.403, 0.6813], ["O", 0.1903, 0.5109, 0.6086], ["O", 0.4097, 0.2, 0.8208], ["Ga", 0.7339, 0.3125, 0.7737], ["O", 0.1156, 0.2432, 0.5444], ["O", 0.2963, 0.816, 0.8973], ["Ga", 0.1994, 0.1138, 0.6311], ["O", 0.2559, 0.7663, 0.4765], ["O", 0.303, 0.9199, 0.7376], ["O", 0.1811, 0.9981, 0.9555], ["Ga", 0.353, 0.9202, 0.5666], ["O", 0.7236, 0.2494, 0.8245], ["Ga", 0.8347, 0.4505, 0.9076], ["Ga", 0.5539, 0.6009, 0.7702], ["Ga", 0.926, 0.6158, 0.5078], ["Ga", 0.2232, 0.8889, 0.8527], ["Ga", 0.8249, 0.0541, 0.7099], ["Ga", 0.694, 0.9596, 0.9028], ["Ga", 0.5772, 0.5085, 0.8571], ["Ga", 0.6119, 0.9095, 0.5723], ["O", 0.5018, 0.891, 0.5331], ["O", 0.6969, 0.671, 0.795], ["O", 0.5309, 0.0934, 0.6722], ["O", 0.9473, 0.0334, 0.5551], ["O", 0.3918, 0.1398, 0.7461], ["O", 0.2993, 0.3641, 0.7701], ["Ga", 0.2808, 0.657, 0.6117], ["O", 0.376, 0.3223, 0.5366], ["Ga", 0.1438, 0.4589, 0.9015]]}, "definitions": "The barrier for holes is the channel's valence edge less the insulator's, and that for electrons is the insulator's conduction edge less the channel's. By our own rule, the glass's valence edge passes over one filled level for every 20 anions, which in oxides usually puts it 0.2 to 0.7 eV under the highest, and with nitrogen can put it further. Its conduction edge passes over up to as many empty levels that are spread over fewer than ten atoms.", "notes_on_the_results": {"why_null": "Most of this design's stacks have no gap, so charge can cross their interfaces and pin the line-up. The mean barriers are left null, as are those of each stack with no gap."}, "run_times": ["r²SCAN and HSE06 on the channel's crystal in our DFT code (8 atoms): 40 s on 16 vCPUs (AMD EPYC).", "melt, quench and vibrations of the glass with PET-MAD, 6 runs (125 atoms): 2,142 to 2,286 s each on 4 vCPUs (AMD EPYC).", "r²SCAN relaxation of the glass in our DFT code, 6 runs (125 atoms): 135 to 645 s each on 16 vCPUs (AMD EPYC, Intel Xeon).", "levels of the glass in our DFT code, once with HSE06 and twice with dielectric-dependent PBE0, 6 runs (125 atoms): 434 to 827 s each on 16 vCPUs (AMD EPYC).", "melt and quench of the insulator on the channel with PET-MAD, 10 runs (249 atoms): 562 to 6,340 s each on 16 vCPUs (AMD EPYC, Intel Xeon).", "r²SCAN relaxation of the stack in our DFT code, 10 runs (249 atoms): 176 to 608 s each on 16 vCPUs (AMD EPYC, Intel Xeon)."]}